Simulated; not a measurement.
{"formula": "Zr6CoSb2", "space_group": "P-62m", "property": "relaxed structure and formation energy", "method": {"name": "r²SCAN", "program": "dft", "known_error": "On compounds other than oxides and halides in our tests, it missed measured formation enthalpies by 0.06 eV per atom and volumes by 1.6% on average. Its competing phases and elements may have used any of our builds. Put on one zero, their energies agreed within 0.13 meV per atom in nine of ten, but about one magnetic run in fifty ended in another state."}, "notes": ["A learned potential took the relaxation's first steps, and DFT finished it. No distortion of lower symmetry was looked for, except any that an order of spins or orbitals brings, so the crystal may be unstable against one.", "The values with spin–orbit coupling rest on a further run, with no atom moved. All the others leave it out.", "The hull is built from a list of measured and predicted phases of these elements, in the same method. Most of those were relaxed by a learned potential and then loosely by DFT, which in a few left the potential's cell as it was.", "In our tests the cohesive energies of 22 transition metals missed by 0.4 eV per atom on average, and a compound carries its elements' errors in proportion.", "The states at the Fermi level are averaged over about 0.1 eV.", "A label such as Zr1 counts that element's sites, in the structure's order.", "The formation energy is relative to ω-Zr (lower in r²SCAN than its usual form), ferromagnetic fcc Co (lower in r²SCAN than its usual form) and rhombohedral Sb.", "Our list of phases has no other structure of this formula, so none was compared.", "The relaxed crystal is itself among the listed phases, one from the Materials Project.", "r²SCAN puts the magnetic metals Cr, Fe and Co too low in energy beside many of their compounds, so one that has been made can seem unstable, most of all where that element is among its competing phases. In our tests, the formation energies of CoSb, Co₂P, Zr₂Co, HfCo₂, FeGe, FeSi and Cr₃Si lay about 0.1 to 0.2 eV per atom above measured ones, but those of Pt's alloys with Cr or Fe (CrPt₃, FePt, FePt₃ and Fe₃Pt) lay about as far below."], "structure": {"cell": {"a": 7.805, "c": 3.623}, "sites": [["Zr", "3f", 0.4025, 0, 0], ["Zr", "3g", 0.7609, 0, 0.5], ["Co", "1a", 0, 0, 0], ["Sb", "2d", "1/3", "2/3", 0.5]], "relaxed_in": "r²SCAN", "before_relaxation": {"source": "a calculated one from the Materials Project", "space_group": "P-62m", "cell": {"a": 7.803, "c": 3.627}, "sites": [["Zr", "3f", 0.4026, 0, 0], ["Zr", "3g", 0.7612, 0, 0.5], ["Co", "1a", 0, 0, 0], ["Sb", "2d", "1/3", "2/3", 0.5]]}}, "values": {"formation_energy_eV_per_atom": -0.609, "energy_above_hull_meV_per_atom": 0, "cohesive_energy_eV_per_atom": 5.49, "band_gap_eV": 0.0, "states_at_fermi_level_per_eV_per_atom": 0.66, "unenhanced_sommerfeld_coefficient_mJ_per_K2_per_mol_of_atoms": 1.55, "density_g_per_cm3": 7.38, "volume_Å3_per_atom": 21.24, "magnetic_order": "none", "formation_energy_with_spin_orbit_eV_per_atom": -0.61, "band_gap_with_spin_orbit_eV": 0.0, "states_at_fermi_level_with_spin_orbit_per_eV_per_atom": 0.66, "dimensions_of_bonding": 3, "is_polar": false, "nearest_neighbours_Å": {"Zr–Co": 2.6, "Zr–Sb": 2.99}, "neighbours": {"Zr1": "4 Sb at 2.99 Å, 1 Co at 3.14 Å and 8 Zr (4 at 3.28, 2 at 3.33 and 2 at 3.62 Å)", "Zr2": "2 Co at 2.60 Å (88° apart), 2 Sb at 3.04 Å and 10 Zr at 3.23 to 3.62 Å", "Co": "9 Zr (6 at 2.60 and 3 at 3.14 Å)", "Sb": "9 Zr (6 at 2.99 and 3 at 3.04 Å)"}, "shortest_distances_of_other_pairs_Å": {"Co–Co": 3.62, "Sb–Sb": 3.62}, "lowest_mixture_of_other_formulas": [{"formula": "Zr3Sb", "space_group": "I-4", "share_of_atoms": 0.444, "formation_energy_eV_per_atom": -0.577, "structure_is_from": "the Materials Project"}, {"formula": "Zr2Sb", "space_group": "I4/mmm", "share_of_atoms": 0.333, "formation_energy_eV_per_atom": -0.745, "structure_is_from": "the Materials Project"}, {"formula": "ZrCo", "space_group": "Pm-3m", "share_of_atoms": 0.222, "formation_energy_eV_per_atom": -0.318, "structure_is_from": "the Materials Project"}], "energy_above_that_mixture_meV_per_atom": -34}, "notes_on_the_results": {"notes": ["No lower state came from starting with parallel or opposed spins."]}, "run_times": {"relaxation_and_ground_state": ["r²SCAN single point, 8 runs: from 10 s (9 atoms, 250 k-points, light settings) to 63 s (18 atoms, 5×5×5 k-mesh, spin-polarised, light settings) on 4 vCPUs (AMD EPYC), summing to 3.4 min.", "r²SCAN single point, 2 runs (18 atoms, 180 k-points, spin-polarised, light settings): 41 to 47 s each on 16 vCPUs (AMD EPYC).", "r²SCAN relaxation (9 atoms, 250 k-points, 6 steps): 34 s on 4 vCPUs (AMD EPYC).", "r²SCAN single point with band energies (9 atoms, 275 k-points, bands at 132 k-points): 15 s on 16 vCPUs (AMD EPYC).", "r²SCAN single point with density of states (9 atoms, 128 k-points, 1,024-point k-mesh for the density of states): 19 s on 4 vCPUs (AMD EPYC).", "r²SCAN+SOC single point with density of states (9 atoms, 128 k-points, 1,024-point k-mesh for the density of states): 29 s on 16 vCPUs (AMD EPYC).", "Together these used 52 vCPU-minutes."]}}